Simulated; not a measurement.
{"formula": "Cu2Au8Zn", "space_group": "C2/m", "property": "plasma frequency and Fermi velocity", "method": {"name": "r²SCAN", "program": "The DFT code and BoltzTraP2 26.3.1", "known_error": "In our tests on 28 metals, its plasma frequencies missed the measured ones by 13% in the median and were mostly too high, most of all in the magnets Fe and FeSn, at 1.7 and 2.6 times the measured."}, "notes": ["BoltzTraP2 interpolated the bands from 7082 irreducible k-points. The sums over the Fermi surface are at 300 K, without spin–orbit coupling. The plasma frequency is Drude's, unscreened. All electrons are taken to have one mean free path λ, which isn't calculated. Correlations that make electrons heavier are left out."], "values": {"plasma_frequency_eV": 7.67, "rms_fermi_velocity_1e5_m_per_s": 11.2, "resistivity_times_mean_free_path_1e-16_ohm_m2": 9.77, "lowest_plasma_frequency_eV": 7.53, "highest_plasma_frequency_eV": 7.94, "resistivity_times_mean_free_path_along_best_axis_1e-16_ohm_m2": 9.16, "resistivity_times_mean_free_path_along_worst_axis_1e-16_ohm_m2": 10.2}, "structure": {"cell": {"a": 14.082, "b": 4.131, "c": 6.444, "beta": 107.96}, "sites": [["Cu", "4i", 0.2765, 0, 0.3625], ["Au", "4i", 0.1008, 0, 0.4571], ["Au", "4i", 0.1788, 0, 0.9255], ["Au", "4i", 0.3547, 0, 0.7967], ["Au", "4i", 0.4542, 0, 0.2692], ["Zn", "2a", 0, 0, 0]], "relaxed_in": "r²SCAN", "starting_structure": "a calculated one from the Alexandria database"}, "ground_state": {"method": "r²SCAN", "program": "dft", "energy_above_hull_meV_per_atom": 19, "magnetic_order": "none"}, "notes_on_the_results": {"notes": ["The plasma frequency is 7.94 eV along b, 7.55 at 4° from c and 7.53 at 4° from the normal to the bc plane, with a root mean square of 7.67. On their own k-mesh, these sums have 0.29 states per eV and atom at the Fermi level.", "The resistivity times λ is 9.16 × 10⁻¹⁶ Ω m² along b, 10.0 at 6° from the normal to the ab plane and 10.2 at 6° from a, with a harmonic mean of 9.77."]}, "run_times": {"this_property": ["r²SCAN single point with band energies, 18 runs (11 atoms, 270 k-points): from 14 s (bands at 121 k-points) to 48 s (bands at 885 k-points) on 16 vCPUs (AMD EPYC), summing to 9.4 min.", "BoltzTraP2, band interpolation and Boltzmann transport, 4 runs (11 atoms, 5 bands): from 9 s (896 irreducible k-points) to 30 s (2,577 irreducible k-points) on 4 vCPUs (AMD EPYC), summing to 61 s.", "BoltzTraP2, band interpolation and Boltzmann transport (11 atoms, 5 bands, 7,082 irreducible k-points): 2.5 min on 32 vCPUs (AMD EPYC).", "Together these used 3.9 vCPU-hours."]}}